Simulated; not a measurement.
{"formula": "Be2GeSiN4", "space_group": "I-4", "property": "dielectric response", "method": {"name": "r²SCAN perturbation theory, at 0 K", "program": "dft", "known_error": "In our tests against measurements, in r²SCAN, electronic permittivities of main-group and closed-shell compounds were typically 4% too high (65 crystals), and static ones under 20 were 4% off (85, mostly measured at room temperature)."}, "notes": ["The indices and the reflectance, at normal incidence, hold well below the gap and above the vibrations, and the polarisability is by Clausius and Mossotti's relation. A single permittivity is a mean over directions, and the single index and the reflectance follow from the mean electronic permittivity. The principal indices are listed lowest first, and the birefringence is their spread.", "Tensors have x along a and y in the plane of a and b, and a Born tensor is that of the atom at its site's listed position, with a row for each direction of the field. An element's sites are numbered in the structure's order.", "The listed frequencies are harmonic, at Γ and transverse, with each degenerate set given once. Stability away from Γ wasn't calculated.", "The static permittivity is for a cell that keeps its shape, so it leaves out any part from a piezoelectric strain.", "The remaining notes are on the crystal's structure and ground state.", "The gap in r²SCAN is typically 20 to 30% too narrow, by our tests."], "values": {"static_permittivity": 8.72, "electronic_permittivity": 4.6, "ionic_permittivity": 4.12, "refractive_index": 2.14, "principal_refractive_indices": [2.138, 2.138, 2.155], "birefringence": 0.017, "reflectance_below_the_gap": 0.132, "electronic_polarisability_Å3_per_formula_unit": 9.11, "static_permittivity_tensor": [[8.59, 0, 0], [0, 8.59, 0], [0, 0, 8.96]], "electronic_permittivity_tensor": [[4.57, 0, 0], [0, 4.57, 0], [0, 0, 4.64]], "born_charges_e": [{"site": "Be1", "mean": 1.74, "tensor": [[1.78, -0.1, 0], [0.1, 1.78, 0], [0, 0, 1.65]]}, {"site": "Be2", "mean": 1.75, "tensor": [[1.81, 0.21, 0], [-0.21, 1.81, 0], [0, 0, 1.65]]}, {"site": "Ge", "mean": 3.1, "tensor": [[3.01, 0.13, 0], [-0.13, 3.01, 0], [0, 0, 3.28]]}, {"site": "Si", "mean": 3.12, "tensor": [[2.99, -0.42, 0], [0.42, 2.99, 0], [0, 0, 3.38]]}, {"site": "N", "mean": -2.43, "tensor": [[-2.47, 0.1, -0.23], [0.01, -2.33, 0.07], [-0.16, 0.14, -2.49]]}], "infrared_active_frequencies_cm-1": [339, 371, 509, 530, 623, 657, 666, 710, 729, 772, 825, 853], "permittivity_that_each_adds": [0.18, 0.17, 0.04, 0.23, 0.12, 0.12, 0.85, 1.38, 0.01, 0.0, 0.66, 0.38], "other_optical_frequencies_cm-1": [645, 697, 843], "highest_polar_longitudinal_frequency_cm-1": 1022}, "structure": {"cell": {"a": 4.115, "c": 8.267}, "sites": [["Be", "2a", 0, 0, 0], ["Be", "2c", 0, 0.5, 0.25], ["Ge", "2b", 0, 0, 0.5], ["Si", "2d", 0, 0.5, 0.75], ["N", "8g", 0.2377, 0.2441, 0.8704]], "relaxed_in": "r²SCAN", "starting_structure": "a calculated one from the Open Quantum Materials Database"}, "ground_state": {"method": "r²SCAN", "program": "dft", "energy_above_hull_meV_per_atom": 7, "magnetic_order": "none"}, "notes_on_the_results": {"notes": ["Of the 4.12 that the ions add to the mean permittivity, 1.38 comes from the vibration at 710 cm⁻¹ (kinetic energy 64% N and 26% Be), 0.85 from that at 666 cm⁻¹ (51% N and 48% Be) and 0.66 from that at 825 cm⁻¹ (75% N and 22% Si). The lowest vibration that adds 0.1 or more is at 339 cm⁻¹ (46% Ge, 25% Si and 21% N), and adds 0.18. The polar vibrations' mean frequency, weighted by what each adds and taken over inverse squares, is 627 cm⁻¹.", "The lowest optical vibration's kinetic energy is 46% Ge, 25% Si and 21% N, and the highest one's 73% N and 22% Si."]}, "run_times": {"this_property": ["r²SCAN DFPT Γ-point phonons, permittivity and Born charges with their ground state (8 atoms, 128 k-points, 256-point k-mesh for the field's response in a reduced basis): 48 s on 16 vCPUs (AMD EPYC)."]}}